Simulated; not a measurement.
{"reaction": "GaMe2(SMe) → GaMe2 + SMe", "what": "Loss of SMe from (methanethiolato)dimethylgallium as a radical, in the gas", "ligands": {"Me": "methyl", "SMe": "methanethiolato"}, "about": "Each species is calculated as one uncharged molecule in vacuum, in its lowest form found, whatever its form in a real solid, liquid or vapour. Molecules are chosen to fill series, and some have never been made.", "series": ["Loss of SMe from MMe2(SMe) as a radical, in the gas", "Loss of X from GaMe2X as a radical, in the gas", "Loss of SMe from Ga(SMe)Z2 as a radical, in the gas"], "method": {"program": "The DFT code, in Gaussian basis sets, with all electrons and scalar relativity (X2C).", "structures": "Shapes, conformers and spins were searched with the learned potential OrbMol-v2. The lowest few of each spin were then relaxed in PBE0-D3(BJ), which also gave the harmonic vibrations. That used x2c-TZVPPall on C and H, and the energies' basis on other atoms.", "energies": "Single points on those structures, each with a search for lower electronic states, in x2c-TZVPPall (quadruple zeta from K on) with added diffuse functions, and with no counterpoise correction. Open shells are unrestricted, and so is a singlet where that lowers it. Each species has the spin that is lowest in ωB97M-V, which is the main method. ωB97M(2) is a double hybrid.", "CCSD(T)": "On restricted Hartree–Fock orbitals, in x2c-TZVPPall, plus MP2's change on going to x2c-QZVPPall with added diffuse functions. Hf to Hg instead have cc-pwCVTZ-PP and cc-pwCVQZ-PP, with core potentials. The valence is correlated, with any shells just under it, and the rest is frozen. It isn't extrapolated to a complete basis.", "thermal_terms": "An ideal gas at 1 bar, of rigid rotors with PBE0-D3(BJ)'s unscaled harmonic vibrations. The entropy of modes under about 100 cm⁻¹ is damped by Grimme's formula. Only one conformer counts, so entropies and free energies of floppy molecules are rough. All the methods share these terms, and the spin–orbit shift.", "charges_and_bond_orders": "Intrinsic charges and spin populations come from the DFT code's own form of intrinsic atomic orbitals, and bond orders are Wiberg–Mayer indices in similar orbitals.", "spin_orbit_coupling": "Only degenerate radicals' first-order lowering is counted, from their PBE0 orbitals, or for a free atom from the DFT code's built-in PBE atom."}, "check_against_measurements": "This reaction counts as unchecked, as the check had too few cases like it. On 36 measured main-group bond enthalpies (nearly all to H, halogens or alkyls, and none of them to Ga or In), ωB97M-V is off by a mean of 10 kJ/mol (3.1%), and passes the marks that were set beforehand.", "check_of_the_search": "Of 139 random reactions that were searched again, with 2.5 times the effort and other random starts, 0 of 263 species and 2 of 32 saddles came out over 4 kJ/mol lower. The largest fall in a barrier was 41 kJ/mol (13%). The reaction enthalpies moved by a mean of 0.1 kJ/mol (0.04%). That leaves out 1 whose repeat hadn't ended.", "products_less_reactants": {"enthalpy_at_298_K_kJ_per_mol": {"ωB97M-V": 345.8, "PBE0-D3(BJ)": 341.2, "r²SCAN-D4": 337.8, "ωB97M(2)": 352.2, "CCSD(T)": 352.3}, "agreement": "The 5 values agree on its sign. They span 15 kJ/mol, or 4% of ωB97M-V's.", "its_parts_kJ_per_mol": {"ωB97M-V electronic energy": 360.3, "spin–orbit shift": -2.2, "PBE0-D3(BJ) zero-point energy": -13.9, "heating to 298 K": 1.6}, "PBE0-D3(BJ)_entropy_at_298_K_J_per_mol_K": 161, "ωB97M-V_Gibbs_energy_at_1_bar_kJ_per_mol": {"298 K": 298, "500 K": 263, "700 K": 229}, "D3(BJ)_dispersion's_part_of_PBE0's_value_kJ_per_mol": 9.1}, "the_broken_bond_in_PBE0-D3(BJ)": {"ligand": "SMe", "distances_Å": {"Ga–S": 2.198}, "bond_order": 1.1, "relaxed_force_constant_N_per_m": 203, "ligand's_intrinsic_charge_e": -0.21, "ligand's_Bader_charge_e": -0.49, "electronic_energy_to_part_the_unrelaxed_fragments_kJ_per_mol": 360, "their_relaxation_afterwards_kJ_per_mol": {"the rest": -4, "the ligand": -1}}, "ceilings_on_the_rate": {"method": "A rough ceiling, as no path was searched: the equilibrium constant, times the rate at which the two products would rejoin if every collision of hard spheres 5 Å across did so, and at most kT/h. A barrier to rejoining, a change of spin or the need to line up makes the real rate lower, perhaps by powers of ten. It's the forward rate alone, in the high-pressure limit, so a small molecule at a reactor's pressure can be far slower, and a surface far faster. The rates aren't checked against measurements, and an error of 10 kJ/mol changes one 8-fold at 300 °C. The methods share their entropies, whose error can be tenfold too, and isn't in the spread.", "200 °C": {"log10_of_the_rate_per_s": {"ωB97M-V": -19.7, "PBE0-D3(BJ)": -19.2, "r²SCAN-D4": -18.9, "ωB97M(2)": -20.5, "CCSD(T)": -20.5}, "spread_across_methods_in_powers_of_ten": 1.6, "in_ωB97M-V": {"set_by": "the products' parting", "ΔH_kJ_per_mol": 345, "log10_of_the_prefactor_of_exp(−ΔH/RT)_per_s": 18.3}}, "300 °C": {"log10_of_the_rate_per_s": {"ωB97M-V": -13.1, "PBE0-D3(BJ)": -12.6, "r²SCAN-D4": -12.3, "ωB97M(2)": -13.7, "CCSD(T)": -13.7}, "spread_across_methods_in_powers_of_ten": 1.3, "in_ωB97M-V": {"set_by": "the products' parting", "ΔH_kJ_per_mol": 344, "log10_of_the_prefactor_of_exp(−ΔH/RT)_per_s": 18.3}}, "400 °C": {"log10_of_the_rate_per_s": {"ωB97M-V": -8.4, "PBE0-D3(BJ)": -8.0, "r²SCAN-D4": -7.8, "ωB97M(2)": -8.9, "CCSD(T)": -8.9}, "spread_across_methods_in_powers_of_ten": 1.1, "in_ωB97M-V": {"set_by": "the products' parting", "ΔH_kJ_per_mol": 343, "log10_of_the_prefactor_of_exp(−ΔH/RT)_per_s": 18.2}}}, "species": [{"species": "GaMe2(SMe)", "name": "(methanethiolato)dimethylgallium", "formula": "C3H9GaS", "spin": "singlet", "starts_relaxed": {"by the learned potential": 24, "by DFT, until clearly higher": 1}, "in_PBE0-D3(BJ)": {"bonds_to_the_centre": [{"ligand": "Me", "count": 2, "distances_Å": {"Ga–C": 1.952}, "bond_order": 0.9, "relaxed_force_constant_N_per_m": 237, "ligand's_intrinsic_charge_e": -0.28}, {"ligand": "SMe", "count": 1, "distances_Å": {"Ga–S": 2.198}, "bond_order": 1.1, "relaxed_force_constant_N_per_m": 203, "ligand's_intrinsic_charge_e": -0.21}], "angles_degrees": {"C–Ga–C": [127], "C–Ga–S": [116, 117]}, "centre's_charge_e": {"intrinsic": 0.78, "Bader": 1.28}, "dipole_moment_D": 1.86, "highest_filled_level_eV": -6.73, "orbital_gap_eV": 6.18, "zero_point_energy_kJ_per_mol": 290.3, "entropy_at_298_K_J_per_mol_K": 406, "strongest_harmonic_infrared_bands_[cm⁻¹,km/mol]": [[389, 36], [601, 38], [730, 28], [779, 78], [3066, 26]], "atoms_Å": "Ga 0.000 0.000 0.000; C -1.527 0.465 1.123; H -1.273 1.303 1.775; H -2.370 0.777 0.503; H -1.840 -0.376 1.741; C 0.939 1.161 -1.262; H 0.498 2.157 -1.295; H 1.990 1.255 -0.977; H 0.911 0.733 -2.266; C 2.119 -2.108 -0.988; S 0.732 -2.064 0.187; H 2.545 -3.109 -0.947; H 2.891 -1.390 -0.716; H 1.783 -1.912 -2.004"}}, {"species": "GaMe2", "name": "dimethylgallium", "formula": "C2H6Ga", "spin": "doublet", "⟨S²⟩_in_ωB97M-V": 0.752, "starts_relaxed": {"by the learned potential": 16, "by DFT, until clearly higher": 1}, "in_PBE0-D3(BJ)": {"bonds_to_the_centre": [{"ligand": "Me", "count": 2, "distances_Å": {"Ga–C": 1.987}, "bond_order": 0.91, "relaxed_force_constant_N_per_m": 194, "ligand's_intrinsic_charge_e": -0.29}], "angles_degrees": {"C–Ga–C": [119]}, "centre's_charge_e": {"intrinsic": 0.59, "Bader": 0.81}, "centre's_intrinsic_spin_population": 0.76, "dipole_moment_D": 0.6, "highest_filled_level_eV": -4.92, "orbital_gap_eV": 3.0, "zero_point_energy_kJ_per_mol": 183.1, "entropy_at_298_K_J_per_mol_K": 323, "strongest_harmonic_infrared_bands_[cm⁻¹,km/mol]": [[501, 15], [542, 47], [774, 46], [3034, 21], [3117, 23]], "atoms_Å": "Ga 0.000 0.000 0.000; C -1.288 1.513 0.033; H -2.284 1.221 0.361; H -0.901 2.288 0.702; H -1.352 1.936 -0.973; C 1.880 0.365 -0.533; H 2.501 -0.528 -0.547; H 2.306 1.087 0.170; H 1.880 0.819 -1.527"}}, {"species": "SMe", "name": "methanethiyl radical", "formula": "CH3S", "smiles": "C[S]", "spin": "doublet", "⟨S²⟩_in_ωB97M-V": 0.753}], "run_times": ["search over shapes, conformers and spins, with the learned potential OrbMol-v2, 3 runs (5 to 14 atoms): 11 to 53 s each on 4 vCPUs (AMD EPYC, Intel Xeon).", "PBE0-D3(BJ) relaxations and vibrations, in the DFT code, 3 runs (5 to 14 atoms): 32 to 153 s each on 4 vCPUs (AMD EPYC).", "single points in four functionals, with PBE0's charges and bond orders, in the DFT code, 3 runs (5 to 14 atoms): 24 to 107 s each on 4 vCPUs (AMD EPYC).", "CCSD(T) in a triple-zeta basis, and MP2 in a quadruple-zeta one, in the DFT code (14 atoms): 71 s on 16 vCPUs (AMD EPYC).", "CCSD(T) in a triple-zeta basis, and MP2 in a quadruple-zeta one, in the DFT code (9 atoms): 42 s on 8 vCPUs (AMD EPYC).", "CCSD(T) in a triple-zeta basis, and MP2 in a quadruple-zeta one, in the DFT code (5 atoms): 15 s on 4 vCPUs (AMD EPYC).", "PBE0-D3(BJ) single points of the two unrelaxed fragments, in the DFT code (9 atoms): 11 s on 4 vCPUs (AMD EPYC)."]}